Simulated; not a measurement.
{"material": "amorphous SiO₂/largely crystalline HfO₂ with an oxide layer of 50% Tb and 50% Ti", "family": "dipole layers between amorphous silica and largely crystalline hafnia", "design": {"dopant": "Tb", "codopant": "Ti", "share": 50}, "added_cations_1e14_per_cm2": {"Tb": 3.63, "Ti": 3.63}, "method": "Learned potentials made this structure. NEP89 quenched the two films, and PET-MAD relaxed them, and then, with every mass set to 25 u, melted the middle of the stack at 5000 K, held it at 3200 K for 4.5 ps, cooled it to 1400 K in 9 ps and then to 100 K, and relaxed it. r²SCAN in our DFT code at 500 eV (PAW, Γ point, dipole correction) then relaxed it for up to 12 steps, towards 0.12 eV/Å. Atoms tagged 0 stayed where the potentials put them, and those tagged 2 moved as one body. The undoped stacks' and crystalline oxides' values were calculated beforehand in our DFT code, with the same PAW files. A threshold shift is the vacuum step of a blank, which is the same stack with a layer of HfO₂, less this stack's. The learned potential is poor for open 4f shells, so it melted Y in place of Tb, and only the DFT relaxation tells the two apart. There Tb is trivalent, with its 4f electrons held in the core, so their levels are left out of the gap.", "check_against_measurements": "This method missed its check: for six elements, differences between mean shifts were 0.32 V off, where 0.25 was allowed and predicting no change gives 0.44. That supports a large change's direction, and not its size. The other quantities are unchecked. No measured shift was compared for Tb. Measured with Ti alone, in other stacks: about +0.25 V for 1 nm of its oxide (Maeng et al., Applied Physics Letters 96, 082905, 2010).", "limits": "There is no silicon channel, gate metal or fixed charge, and the layer was put at the interface by hand. The potentials have no explicit long-range electrostatics. PET-MAD's energies favour large dipoles more than r²SCAN's do, so it probably exaggerates differences between layers. The slab's free faces can set its gap. The melt's height is fixed by an assumed volume for each oxide, which the added thickness mostly repeats.", "note": "This is one small glass. Its step scatters from glass to glass by 0.6 to 1.2 V, depending on the layer, so only the mean of many is a prediction. A state's shares are as our DFT code divides it among the atoms, and another division would give other shares.", "caution": "Some of these results are doubtful; see the notes after them.", "zero_of_the_shifts": "The blank only adds HfO₂ to HfO₂, which should shift nothing, yet its vacuum step lies 0.26 ± 0.05 V from that of the stack with no layer, for an unknown cause. So the zero of these shifts is unsure by about that much, and those from the blank were mostly more negative than the measured ones. This layer's mean shift is negative from the blank and positive from the stack with no layer, so the calculation doesn't show which way it moves a threshold.", "threshold_shift_of_all_cells_V": {"mean": -0.234, "standard_error": 0.068, "cells": 128, "mean_from_the_stack_with_no_layer": 0.031}, "r2SCAN": {"vacuum_step_hafnia_less_silica_eV": -1.588, "slab_gap_eV": 3.37, "highest_filled_state_shares": {"O": 0.95, "Si": 0.02, "Hf": 0.0, "Tb": 0.0, "Ti": 0.02}, "lowest_empty_state_shares": {"O": 0.17, "Si": 0.02, "Hf": 0.0, "Tb": 0.0, "Ti": 0.81}, "threshold_shift_V": 0.087, "largest_force_left_eV_per_angstrom": 0.1, "dopants": {"Tb": {"effective_coordination_number": 5.88, "oxygen_bond_angstrom": 2.32, "share_of_its_oxygens_on_Si": 0.55, "share_of_its_oxygens_on_Hf": 0.5}, "Ti": {"effective_coordination_number": 4.36, "oxygen_bond_angstrom": 1.874, "share_of_its_oxygens_on_Si": 0.71, "share_of_its_oxygens_on_Hf": 0.18}}, "Si_O_Si_bridges": 38, "oxygens_on_one_Si": 20, "O_O_bonds": 0}, "structure_from_the_learned_potentials": {"cell_angstrom": [10.5, 10.5, 29.0], "elements": "O Si O O O O Si O O O Si O O O Si O O Si O Si O Si O O O Si O Si Si O Si Si O O O O Si O O O O O Si O O O O O Si Si Si Si O O O O O O O O Si O O Si Si Si O O Si O Si O O Hf O Hf Hf Hf Hf O Hf O Hf Hf O O Hf O Hf O Hf O Hf O O Hf O O O Hf O Hf O O O O O O O O O O Hf O O O O O O O O O O O Hf Hf Hf O Hf O O Hf O O O O Hf O Hf O Hf O O O Tb O O Ti O O O O Tb Ti O O Ti O Ti O O Tb Tb O O O", "tags": "0101000010011010010001010111010000100011110111101101010110111110100100111122112212211212121122221111122122211221212221111222122111121211122221211111111111111111111111", "positions_angstrom": [[2.121, 7.28, 5.157], [6.528, 8.608, 9.902], [10.264, 1.556, 7.892], [9.231, 4.626, 18.171], [2.691, 8.242, 7.647], [8.355, 8.876, 6.712], [4.831, 10.38, 6.041], [0.05, 10.174, 5.932], [2.968, 1.571, 14.373], [6.27, 8.581, 8.28], [0.687, 0.964, 6.669], [4.034, 0.447, 12.374], [1.497, 2.872, 9.831], [10.127, 7.461, 5.528], [2.651, 8.907, 16.24], [0.096, 8.623, 7.944], [5.405, 4.219, 6.307], [5.258, 5.866, 10.111], [1.073, 3.748, 7.497], [0.381, 2.865, 8.652], [3.674, 9.359, 5.463], [6.035, 3.228, 11.817], [3.021, 3.514, 5.634], [6.63, 10.092, 15.214], [0.8, 4.905, 5.173], [3.658, 6.148, 15.267], [8.933, 5.649, 14.21], [2.57, 1.19, 12.868], [0.868, 6.426, 5.741], [3.25, 7.352, 16.366], [1.425, 3.586, 5.922], [3.498, 0.993, 8.264], [4.831, 1.484, 5.567], [4.603, 10.494, 7.633], [7.982, 9.085, 10.44], [6.742, 6.724, 6.55], [9.913, 8.779, 6.482], [4.023, 2.496, 7.866], [3.473, 0.755, 9.845], [1.856, 5.139, 11.398], [7.917, 9.856, 13.033], [9.534, 3.356, 9.444], [6.857, 8.356, 6.794], [3.801, 6.478, 10.347], [1.443, 0.119, 12.63], [10.111, 8.922, 12.069], [6.3, 7.081, 10.428], [1.055, 6.288, 7.36], [2.334, 6.639, 10.948], [8.143, 9.793, 14.649], [1.317, 7.613, 8.25], [8.718, 6.595, 15.501], [0.813, 2.128, 5.519], [8.137, 2.785, 15.575], [2.126, 0.716, 7.411], [2.388, 5.31, 14.679], [2.564, 2.63, 12.105], [6.137, 9.443, 5.798], [5.649, 1.868, 10.946], [1.354, 7.199, 9.786], [4.71, 0.551, 10.875], [0.05, 3.38, 12.026], [0.578, 7.019, 13.66], [5.452, 5.758, 6.92], [8.83, 9.791, 11.651], [3.242, 7.932, 6.129], [4.287, 6.706, 6.314], [5.477, 9.68, 10.553], [4.372, 2.923, 6.323], [5.309, 5.519, 8.527], [1.508, 3.556, 11.32], [5.444, 4.556, 11.061], [1.117, 1.506, 16.563], [7.594, 6.027, 18.604], [2.522, 3.397, 21.822], [4.272, 4.811, 22.308], [3.835, 5.273, 18.312], [9.603, 3.29, 19.659], [4.271, 10.058, 22.321], [6.026, 5.923, 22.027], [6.09, 8.674, 19.706], [9.52, 3.393, 21.826], [0.771, 4.809, 22.308], [2.455, 8.635, 19.642], [4.048, 9.82, 16.404], [2.521, 0.671, 22.025], [9.512, 8.5, 19.716], [4.27, 8.684, 23.793], [0.735, 0.566, 18.237], [7.768, 3.436, 23.78], [4.611, 0.973, 17.802], [9.44, 1.928, 17.842], [9.522, 2.142, 23.409], [2.521, 8.645, 21.838], [4.268, 3.439, 23.778], [0.773, 10.057, 22.321], [0.31, 3.523, 15.117], [7.679, 7.373, 20.118], [4.207, 4.316, 20.15], [0.337, 5.888, 18.315], [5.988, 7.368, 18.161], [7.774, 4.809, 22.311], [0.771, 6.243, 23.838], [7.645, 3.368, 11.685], [4.272, 1.0, 23.838], [6.019, 3.399, 21.824], [6.019, 8.646, 21.838], [0.824, 2.098, 19.644], [7.733, 4.612, 20.193], [0.772, 0.999, 23.839], [0.774, 3.438, 23.778], [7.441, 6.044, 16.371], [2.522, 7.39, 23.417], [5.969, 4.666, 18.254], [7.777, 6.243, 23.841], [9.521, 0.666, 22.03], [6.024, 0.671, 22.027], [0.758, 7.375, 19.645], [7.914, 2.058, 20.024], [7.749, 9.89, 20.167], [0.75, 9.84, 20.171], [9.523, 5.921, 22.023], [9.52, 8.642, 21.836], [4.272, 6.244, 23.837], [6.149, 3.227, 19.731], [7.77, 10.056, 22.323], [6.022, 2.147, 23.408], [0.533, 4.715, 20.081], [2.867, 2.476, 19.888], [4.757, 2.114, 16.118], [1.77, 9.126, 17.616], [2.522, 2.148, 23.407], [4.765, 1.704, 19.85], [2.52, 5.923, 22.022], [9.469, 9.932, 18.251], [3.351, 3.089, 18.065], [7.873, 0.723, 18.55], [7.772, 0.998, 23.843], [9.523, 7.389, 23.417], [0.772, 8.684, 23.793], [6.024, 7.392, 23.418], [3.44, 6.967, 19.235], [7.767, 8.683, 23.794], [2.776, 0.649, 18.772], [2.448, 3.193, 15.899], [5.664, 2.962, 13.374], [2.389, 7.816, 12.055], [9.741, 2.116, 15.821], [9.112, 0.841, 11.205], [1.913, 9.073, 14.834], [8.28, 8.193, 15.218], [6.459, 2.145, 17.927], [6.35, 3.791, 16.174], [1.178, 8.731, 13.062], [9.198, 7.218, 18.178], [4.279, 9.455, 20.186], [9.15, 2.657, 11.092], [4.341, 4.985, 16.246], [0.314, 5.502, 14.478], [6.153, 10.08, 18.133], [1.965, 5.109, 17.538], [5.143, 1.049, 14.311], [5.832, 8.141, 16.082], [9.269, 0.323, 15.179], [4.89, 6.88, 14.547], [10.259, 6.341, 16.133]]}, "structure_after_r2SCAN": {"cell_angstrom": [10.5, 10.5, 29.0], "elements": "O Si O O O O Si O O O Si O O O Si O O Si O Si O Si O O O Si O Si Si O Si Si O O O O Si O O O O O Si O O O O O Si Si Si Si O O O O O O O O Si O O Si Si Si O O Si O Si O O Hf O Hf Hf Hf Hf O Hf O Hf Hf O O Hf O Hf O Hf O Hf O O Hf O O O Hf O Hf O O O O O O O O O O Hf O O O O O O O O O O O Hf Hf Hf O Hf O O Hf O O O O Hf O Hf O Hf O O O Tb O O Ti O O O O Tb Ti O O Ti O Ti O O Tb Tb O O O", "tags": "0101000010011010010001010111010000100011110111101101010110111110100100111122112212211212121122221111122122211221212221111222122111121211122221211111111111111111111111", "positions_angstrom": [[2.121, 7.28, 5.157], [6.491, 8.62, 9.891], [10.264, 1.556, 7.892], [8.989, 4.632, 18.069], [2.691, 8.242, 7.647], [8.355, 8.876, 6.712], [4.831, 10.38, 6.041], [0.05, 10.174, 5.932], [2.811, 1.506, 14.327], [6.27, 8.581, 8.28], [0.687, 0.964, 6.669], [3.956, 0.428, 12.347], [1.485, 2.858, 9.831], [10.127, 7.461, 5.528], [2.443, 8.94, 16.157], [0.096, 8.623, 7.944], [5.405, 4.219, 6.307], [5.233, 5.884, 10.102], [1.073, 3.748, 7.497], [0.381, 2.865, 8.652], [3.674, 9.359, 5.463], [5.991, 3.262, 11.833], [3.021, 3.514, 5.634], [6.494, 10.077, 15.128], [0.8, 4.905, 5.173], [3.429, 6.187, 15.135], [8.736, 5.662, 14.114], [2.477, 1.16, 12.803], [0.868, 6.426, 5.741], [3.034, 7.381, 16.253], [1.425, 3.586, 5.922], [3.498, 0.993, 8.264], [4.831, 1.484, 5.567], [4.603, 10.494, 7.633], [7.949, 9.118, 10.368], [6.742, 6.724, 6.55], [9.913, 8.779, 6.482], [4.023, 2.496, 7.866], [3.447, 0.765, 9.841], [1.824, 5.131, 11.367], [7.837, 9.857, 12.951], [9.528, 3.374, 9.43], [6.857, 8.356, 6.794], [3.767, 6.475, 10.324], [1.357, 0.107, 12.484], [10.042, 8.912, 11.962], [6.252, 7.108, 10.442], [1.055, 6.288, 7.36], [2.308, 6.633, 10.941], [8.011, 9.784, 14.569], [1.317, 7.613, 8.25], [8.522, 6.602, 15.409], [0.813, 2.128, 5.519], [7.917, 2.748, 15.479], [2.126, 0.716, 7.411], [2.173, 5.316, 14.572], [2.529, 2.63, 12.095], [6.137, 9.443, 5.798], [5.598, 1.887, 10.983], [1.335, 7.212, 9.787], [4.674, 0.562, 10.874], [0.018, 3.381, 12.013], [0.407, 7.046, 13.593], [5.452, 5.758, 6.92], [8.774, 9.813, 11.587], [3.242, 7.932, 6.129], [4.287, 6.706, 6.314], [5.455, 9.708, 10.54], [4.372, 2.923, 6.323], [5.309, 5.519, 8.527], [1.477, 3.555, 11.309], [5.43, 4.58, 11.053], [0.886, 1.548, 16.482], [7.346, 6.042, 18.508], [2.244, 3.4, 21.713], [3.994, 4.814, 22.198], [3.627, 5.331, 18.191], [9.338, 3.291, 19.551], [3.994, 10.062, 22.212], [5.749, 5.926, 21.918], [5.811, 8.691, 19.594], [9.243, 3.396, 21.717], [0.494, 4.812, 22.198], [2.189, 8.647, 19.558], [3.836, 9.845, 16.318], [2.244, 0.674, 21.916], [9.248, 8.516, 19.608], [3.993, 8.688, 23.684], [0.472, 0.584, 18.132], [7.49, 3.439, 23.671], [4.349, 1.008, 17.714], [9.193, 1.936, 17.746], [9.245, 2.146, 23.3], [2.243, 8.648, 21.728], [3.991, 3.442, 23.669], [0.495, 10.06, 22.212], [0.093, 3.55, 15.027], [7.41, 7.392, 20.008], [3.938, 4.362, 20.036], [0.108, 5.891, 18.232], [5.719, 7.368, 18.056], [7.496, 4.812, 22.202], [0.494, 6.246, 23.729], [7.61, 3.363, 11.733], [3.995, 1.003, 23.729], [5.741, 3.402, 21.714], [5.742, 8.65, 21.729], [0.551, 2.106, 19.548], [7.467, 4.627, 20.086], [0.495, 1.002, 23.73], [0.497, 3.441, 23.669], [7.219, 6.086, 16.262], [2.245, 7.393, 23.308], [5.732, 4.682, 18.145], [7.5, 6.246, 23.732], [9.244, 0.669, 21.921], [5.746, 0.674, 21.918], [0.504, 7.389, 19.554], [7.652, 2.069, 19.927], [7.476, 9.904, 20.057], [0.481, 9.856, 20.057], [9.246, 5.924, 21.914], [9.242, 8.646, 21.727], [3.994, 6.247, 23.728], [5.886, 3.242, 19.626], [7.493, 10.06, 22.214], [5.745, 2.15, 23.299], [0.287, 4.71, 19.978], [2.588, 2.53, 19.759], [4.543, 2.148, 16.029], [1.543, 9.151, 17.518], [2.245, 2.151, 23.298], [4.485, 1.741, 19.762], [2.243, 5.926, 21.913], [9.203, 9.938, 18.147], [3.136, 3.134, 17.944], [7.612, 0.741, 18.448], [7.495, 1.001, 23.734], [9.246, 7.392, 23.308], [0.495, 8.688, 23.684], [5.746, 7.395, 23.31], [3.203, 7.014, 19.129], [7.49, 8.686, 23.685], [2.51, 0.709, 18.657], [2.264, 3.204, 15.783], [5.567, 3.024, 13.382], [2.349, 7.776, 12.082], [9.545, 2.138, 15.719], [9.083, 0.863, 11.168], [1.706, 9.117, 14.757], [8.143, 8.2, 15.125], [6.211, 2.17, 17.836], [6.133, 3.812, 16.056], [1.075, 8.732, 12.98], [8.963, 7.217, 18.087], [4.01, 9.492, 20.076], [9.11, 2.681, 11.068], [4.13, 5.045, 16.123], [0.11, 5.512, 14.37], [5.889, 10.104, 18.042], [1.746, 5.143, 17.455], [5.035, 1.064, 14.256], [5.628, 8.125, 15.959], [9.12, 0.322, 15.106], [4.634, 6.936, 14.387], [10.046, 6.326, 16.045]]}, "notes_on_the_results": {"known_limit": "Where our DFT code holds a lanthanide's 4f shell in the core, it uses pslibrary's PAW files with an added f projector. That projector was set by agreement with VASP, so a repeat in VASP isn't wholly independent. "}, "run_times": ["melt and quench of 2 cells with the learned potential PET-MAD, 64 runs (166 atoms): 2,041 to 7,983 s each on 4 vCPUs (AMD EPYC, Intel Xeon).", "r²SCAN relaxation in our DFT code, 128 runs (166 atoms): 125 to 1,268 s each on 16 vCPUs (AMD EPYC, Intel Xeon).", "HSE06 single point in our DFT code, 4 runs (166 atoms): 578 to 921 s each on 16 vCPUs (AMD EPYC, Intel Xeon)."]}